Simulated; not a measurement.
{"formula": "Cu4InP10", "space_group": "R3m", "property": "orbital make-up of the electronic states", "method": {"name": "r²SCAN, with Löwdin's projections of the states", "program": "our DFT code", "known_error": "In our tests on 61 crystals, our DFT code and VASP agreed within 0.05 eV on a centre and 1 point on a share nine times in ten, but another choice of orbitals often changes a share by 10 to 60% of itself, and typically moves a centre by 0.1 eV, or by 0.3 for an early metal's d and 0.7 for a metal's p."}, "notes": ["Our DFT code projects the states on free atoms' orbitals, made orthogonal by Löwdin's method, and our own script averages over energy, so counts and shares are approximate.", "A shell's centre is the mean energy of the middle 80% of its filled states, over all its element's atoms, and its marks are the means around their 10% and 90% points. Its count includes its share of the bonds, so a formally empty shell has one too.", "Energies are from the Fermi level, and states are counted down to −12 eV, or −17 for In 5s, In 5p and P 3p. A shell may have gaps between its marks, so its centre is a mean and needn't be a level. Weight in a distant band can pull a mark far out, and the centre too.", "Densities of states are of both spins, and are converged to about 5%, except beside narrow peaks and in dips. Those at the Fermi level are averaged over about 0.1 eV, so beside a steep edge they take in its tail.", "The rest of the states lies in shells that aren't named, such as most elements' outer s, or in no orbital, as between the atoms. Most metals' empty p shells aren't projected on, so their neighbours' counts and shares take in part of that weight.", "These states are calculated without spin–orbit coupling, which would split In 5p."], "values": {"filled_shells": {"Cu 3d": {"electrons_per_atom": 9.7, "centre_eV": -2.73, "lower_mark_eV": -4.1, "upper_mark_eV": -1.4}, "In 5s": {"electrons_per_atom": 1.3, "centre_eV": -4.72, "lower_mark_eV": -7.9, "upper_mark_eV": -0.9}, "In 5p": {"electrons_per_atom": 1.8, "centre_eV": -3.23, "lower_mark_eV": null, "upper_mark_eV": -0.6}, "P 3p": {"electrons_per_atom": 3.6, "centre_eV": -4.17, "lower_mark_eV": -9.3, "upper_mark_eV": -0.8}}, "states_at_the_fermi_level_per_eV_per_atom": 0.31, "mean_states_per_eV_per_atom_in_ranges_from_the_fermi_level": {"−1.5 to 0 eV": 0.59, "−0.3 to 0 eV": 0.35, "0 to 0.3 eV": 0.2, "0 to 1.5 eV": 0.046}, "shares_at_the_fermi_level_percent": {"P 3p": 54, "Cu 3d": 20, "In 5p": 8, "In 5s": 7, "the rest": 11}, "states_at_the_fermi_level_per_eV_per_atom_of_its_element": {"Cu 3d": 0.24, "In 5s": 0.33, "In 5p": 0.36, "P 3p": 0.25}}, "structure": {"cell": {"a": 7.285, "c": 17.74}, "sites": [["Cu", "3a", 0, 0, 0], ["Cu", "9b", 0.1711, 0.8289, 0.4598], ["In", "3a", 0, 0, 0.5719], ["P", "3a", 0, 0, 0.1272], ["P", "9b", 0.1629, 0.8371, 0.3336], ["P", "9b", 0.1705, 0.8295, 0.8354], ["P", "9b", 0.1698, 0.8302, 0.9587]], "relaxed_in": "r²SCAN", "starting_structure": "a calculated one, made by putting other elements into a structure from the Materials Project or the Crystallography Open Database and relaxing it with the learned potential PET-OMat"}, "ground_state": {"method": "r²SCAN", "program": "our DFT code", "energy_above_hull_meV_per_atom": 31, "magnetic_order": "none"}, "notes_on_the_results": {"notes": ["Part of In 5p lies far down, among the s bands, which pull its lower mark down to −11.1 eV, so that isn't given as a value.", "Within 1.5 eV of the Fermi level the density of states, per eV and atom and averaged over about 0.1 eV, is highest (0.79) at the lower end of that range. Unaveraged, it is under 0.002, as in a gap or a very light band, from about +0.44 to +1.44 eV.", "The remaining notes are on the crystal's structure and ground state.", "The ground state's Fermi level lies about 0.4 eV below a gap of about 1.0 eV, with 1 hole between them for every 15 atoms."]}, "run_times": {"this_property": ["Our DFT code, r²SCAN single point with density of states (15 atoms, 6×6×6 k-mesh, 11×11×11 k-mesh for the density of states): 44 s on 16 vCPUs (AMD EPYC)."]}}